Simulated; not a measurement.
{"formula": "Na5TaS4Cl2", "space_group": "Amm2", "property": "band gap", "method": {"name": "HSE06, without phonons or spin–orbit coupling, but for the values that name the coupling", "program": "dft", "known_error": "We have no test on such crystals, and in our tests on other compounds of early transition metals HSE06 was usually wider than the measured gap, mostly an edge of absorption, by 0.4 to 1.0 eV."}, "notes": ["The change that spin–orbit coupling makes to the gap is from HSE06 made self-consistent with it.", "Coordinates of k are in the reciprocal axes of the conventional cell."], "structure": {"cell": {"a": 8.003, "b": 11.079, "c": 6.726}, "sites": [["Na", "2a", 0, 0, 0], ["Na", "8f", 0.2516, 0.1955, 0.4847], ["Ta", "2b", 0.5, 0, 0.9628], ["S", "4c", 0.2715, 0, 0.7613], ["S", "4e", 0.5, 0.1638, 0.1683], ["Cl", "4d", 0, 0.1954, 0.219]], "relaxed_in": "r²SCAN+rVV10", "starting_structure": "a calculated one from the Alexandria database"}, "values": {"band_gap_eV": 3.64, "gap_type": "indirect", "valence_top_at": "zone-boundary point k = (0.5, 1, 0)", "conduction_bottom_at": "zone-boundary point k = (0, 1, 0)", "least_direct_gap_eV": 3.67, "least_direct_gap_at": "zone-boundary point k = (0, 1, 0)", "band_gap_with_spin_orbit_eV": 3.63, "gap_type_with_spin_orbit": "indirect, but nearly direct", "least_direct_gap_with_spin_orbit_eV": 3.66}, "ground_state": {"method": "r²SCAN+rVV10", "program": "dft", "energy_above_hull_meV_per_atom": 41, "band_gap_eV": 2.99, "band_gap_with_spin_orbit_eV": 2.98, "magnetic_order": "none"}, "run_times": {"this_property": ["HSE06 single point with band energies, 2 runs (12 atoms): 12 s (18 k-points, bands at 2 k-points) and 15 s (36 k-points, bands at 3 k-points) on 16 vCPUs (Intel Xeon).", "HSE06+SOC single point with band energies (12 atoms, 18 k-points, bands at 2 k-points): 89 s on 16 vCPUs (Intel Xeon).", "Together these used 31 vCPU-minutes."]}}